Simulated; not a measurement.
{"formula": "Y2RuIrIn", "space_group": "Imm2", "property": "plasma frequency and Fermi velocity", "method": {"name": "r²SCAN", "program": "The DFT code and BoltzTraP2 26.3.1", "known_error": "In our tests on 28 metals, its plasma frequencies missed the measured ones by 13% in the median and were mostly too high, most of all in the magnets Fe and FeSn, at 1.7 and 2.6 times the measured."}, "notes": ["BoltzTraP2 interpolated the bands from 2293 irreducible k-points. The sums over the Fermi surface are at 300 K, without spin–orbit coupling. The plasma frequency is Drude's, unscreened. All electrons are taken to have one mean free path λ, which isn't calculated. Correlations that make electrons heavier are left out."], "structure": {"cell": {"a": 4.382, "b": 8.371, "c": 5.868}, "sites": [["Y", "4d", 0, 0.291, 0], ["Ru", "2a", 0, 0, 0.2928], ["Ir", "2a", 0, 0, 0.711], ["In", "2b", 0, 0.5, 0.506]], "relaxed_in": "r²SCAN", "starting_structure": "a calculated one from the Open Quantum Materials Database"}, "values": {"plasma_frequency_eV": 3.24, "rms_fermi_velocity_1e5_m_per_s": 4.13, "resistivity_times_mean_free_path_1e-16_ohm_m2": 20.9, "lowest_plasma_frequency_eV": 3.16, "highest_plasma_frequency_eV": 3.3, "resistivity_times_mean_free_path_along_best_axis_1e-16_ohm_m2": 19.7, "resistivity_times_mean_free_path_along_worst_axis_1e-16_ohm_m2": 21.6}, "ground_state": {"method": "r²SCAN", "program": "dft", "energy_above_hull_meV_per_atom": 9, "magnetic_order": "none"}, "notes_on_the_results": {"notes": ["The plasma frequency is 3.30 eV along a, 3.27 along c and 3.16 along b, with a root mean square of 3.24. On their own k-mesh, these sums have 0.51 states per eV and atom at the Fermi level.", "The resistivity times λ is 19.7 × 10⁻¹⁶ Ω m² along c, 21.6 along b and 21.6 along a, with a harmonic mean of 20.9."]}, "run_times": {"this_property": ["r²SCAN single point with band energies, 5 runs (5 atoms, 576 k-points): from 22 s (bands at 136 k-points) to 42 s (bands at 320 k-points) on 4 vCPUs (AMD EPYC), summing to 2.8 min.", "r²SCAN single point with band energies, 2 runs (5 atoms, 576 k-points): 14 s (bands at 911 k-points) and 30 s (bands at 2,293 k-points) on 16 vCPUs (AMD EPYC).", "BoltzTraP2, band interpolation and Boltzmann transport, 4 runs (5 atoms, 4 bands): from 4 s (136 irreducible k-points) to 32 s (2,293 irreducible k-points) on 4 vCPUs (Intel Xeon), summing to 50 s.", "Together these used 26 vCPU-minutes."]}}